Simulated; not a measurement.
{"formula": "Ba4Sb2O", "space_group": "P2_1/m", "property": "electric field gradients and quadrupole couplings", "method": {"name": "r²SCAN+rVV10", "program": "dft", "known_error": "In our tests on 74 crystals, 83 quadrupole couplings of various elements lay typically 10% from the measured ones, and within 25% four times in five, though small ones can be far off."}, "notes": ["The gradients are for atoms at rest. Vzz is the tensor's principal value of largest size. A coupling is the size of eQVzz/h, for the isotope's tabulated quadrupole moment Q (Stone, IAEA, INDC(NDS)-0833, 2021). A site's number counts its element's sites in the structure's order.", "Spin–orbit coupling is left out, which can move the gradients at and beside Sb. In our tests it moved some heavy elements' by next to nothing, and Bi's in Bi₂Se₃ by over half.", "The remaining notes are on the crystal's structure and ground state.", "Without spin–orbit coupling, a narrow gap in r²SCAN+rVV10 of a compound of Sb, Te, Hg or Tl can be too wide as well as too narrow.", "With spin–orbit coupling a gap in r²SCAN+rVV10 is usually too narrow, so it needn't be nearer the real one than the gap without."], "caution": "Some of these results are doubtful; see the notes after them.", "values": {"sites": {"Ba1": {"Vzz_1e21_V_per_m2": -20.1, "asymmetry": 0.4, "isotope": "137Ba", "quadrupole_coupling_size_MHz": 114, "highest_NQR_line_MHz": 58.8}, "Ba2": {"Vzz_1e21_V_per_m2": -16.1, "asymmetry": 0.36, "isotope": "137Ba", "quadrupole_coupling_size_MHz": 91.9, "highest_NQR_line_MHz": 46.9}, "Ba3": {"Vzz_1e21_V_per_m2": 4.47, "asymmetry": 0.99, "isotope": "137Ba", "quadrupole_coupling_size_MHz": 25.5, "highest_NQR_line_MHz": 14.7}, "Sb1": {"Vzz_1e21_V_per_m2": 6.14, "asymmetry": 0.56, "Vzz_axis": "along b", "isotope": "121Sb", "quadrupole_coupling_size_MHz": 80.6, "highest_NQR_line_MHz": 22.9}, "Sb2": {"Vzz_1e21_V_per_m2": -10.4, "asymmetry": 0.86, "Vzz_axis": "at 33° to its shortest bond (to Ba)", "isotope": "121Sb", "quadrupole_coupling_size_MHz": 137, "highest_NQR_line_MHz": 37.1}, "O": {"Vzz_1e21_V_per_m2": -0.71, "asymmetry": 0.11, "isotope": "17O", "quadrupole_coupling_size_MHz": 0.437, "highest_NQR_line_MHz": 0.131}}}, "structure": {"cell": {"a": 7.247, "b": 7.553, "c": 10.322, "beta": 111.2}, "sites": [["Ba", "2e", 0.0828, 0.25, 0.3531], ["Ba", "2e", 0.1272, 0.25, 0.9477], ["Ba", "4f", 0.4819, 0.5012, 0.7318], ["Sb", "2e", 0.7026, 0.25, 0.0406], ["Sb", "2e", 0.8019, 0.25, 0.5843], ["O", "2e", 0.2955, 0.25, 0.211]], "relaxed_in": "r²SCAN+rVV10", "starting_structure": "a calculated one from the Alexandria database"}, "ground_state": {"method": "r²SCAN+rVV10", "program": "dft", "energy_above_hull_meV_per_atom": 63, "magnetic_order": "none"}, "notes_on_the_results": {"notes": ["By Löwdin's projections, Sb1's p orbital along the axis of Vzz holds 1.32 electrons, and the two across it 1.32 each on average; Sb2's p orbital along the axis of Vzz holds 1.38 electrons, and the two across it 1.34 each on average. These counts move charge from anions to cations, so they compare only between sites with like neighbours, and to about 0.03 electron. In our tests an imbalance of under 0.2 electron followed the gradient poorly.", "Where the asymmetry is near 1, Vzz's sign and axis say little.", "The remaining notes are on the crystal's structure and ground state.", "The crystal lies 63 meV per atom above another structure of this formula, one built by analogy with a form of Ba₄Bi₂O, in space group I4mm.", "Another structure of this formula, one from the Materials Project in space group I4/mmm, lies 59 meV per atom below the crystal."]}, "run_times": {"this_property": ["r²SCAN+rVV10 single point with electric field gradients (14 atoms, 72 k-points): 13 s on 16 vCPUs (AMD EPYC).", "r²SCAN+rVV10 single point (14 atoms, 72 k-points): 21 s on 16 vCPUs (AMD EPYC).", "Together these used 9.1 vCPU-minutes."]}}